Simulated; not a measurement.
{"formula": "Cu2MnSnTe4", "space_group": "I-42m", "property": "band gap", "method": {"name": "HSE06, without phonons or spin–orbit coupling", "program": "dft", "known_error": "In our tests on 44 magnetic insulators of 3d metals, HSE06 missed the measured gap, mostly an edge of absorption, by 0.7 eV on average, and was usually too wide."}, "notes": ["Whether the gap is direct is judged in the zone of the magnetic cell, which is twice as large as the crystal's primitive cell and folds its bands.", "Spin–orbit coupling, which is left out, may narrow this gap.", "In our tests on 257 tellurides, it took 0.2 eV off the gap in the median, and up to 0.6.", "HSE06 can hold up moments and open a false gap in a compound that is really a metal, as many with one d electron or a mixed valence are.", "HSE06 with spin–orbit coupling isn't set up here for magnets.", "The remaining notes are on the crystal's structure and ground state.", "The ground state's band edges weren't searched for again with spin–orbit coupling, so its gap with that may be too wide. The ground state's two gaps alone don't show whether spin–orbit coupling has inverted the bands.", "r²SCAN+rVV10 can choose the wrong magnetic order, or give one to a crystal that really has none."], "caution": "The crystal's structure or ground state is in some doubt; see the notes after the results.", "structure": {"cell": {"a": 6.143, "c": 12.247}, "sites": [["Cu", "4d", 0, 0.5, 0.25], ["Mn", "2a", 0, 0, 0], ["Sn", "2b", 0, 0, 0.5], ["Te", "8i", 0.2443, 0.2443, 0.1387]], "relaxed_in": "r²SCAN+rVV10", "starting_structure": "a calculated one from the Materials Project"}, "values": {"band_gap_eV": 0.81, "gap_type": "direct", "least_direct_gap_eV": 0.81, "band_gap_with_spin_orbit_eV": null}, "ground_state": {"method": "r²SCAN+rVV10", "program": "dft", "energy_above_hull_meV_per_atom": 23, "band_gap_eV": 0.27, "band_gap_with_spin_orbit_eV": 0.15, "magnetic_order": "antiferromagnetic"}, "notes_on_the_results": {"notes": ["The remaining notes are on the crystal's structure and ground state.", "Calculated moments can open a gap as narrow as this crystal's in one that is really a metal, as r²SCAN's do in TaSe₂, though a real gap may also be wider."]}, "run_times": {"this_property": ["HSE06 single point with band energies, 2 runs (16 atoms, 25 k-points, spin-polarised): 2.8 min (bands at 5 k-points) and 3.3 min (bands at 4 k-points) on 16 vCPUs (AMD EPYC).", "PBEsol+U single point, 2 runs (16 atoms, 9 k-points, spin-polarised): 14 to 28 s each on 4 vCPUs (AMD EPYC).", "PBEsol+U search for the lowest filling of the orbitals (16 atoms, 9 k-points, spin-polarised, light settings): 24 s on 4 vCPUs (AMD EPYC).", "HSE06 single point with band energies (16 atoms, 25 k-points, bands at 4 k-points, spin-polarised): 6.8 min on 32 vCPUs (AMD EPYC).", "Together these used 5.3 vCPU-hours."]}}